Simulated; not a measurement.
{"formula": "U3Pt4", "space_group": "R-3", "property": "electric field gradients and quadrupole couplings", "method": {"name": "r²SCAN", "program": "dft", "known_error": "These runs use the DFT code's usual PAW data, as the ground state did."}, "notes": ["The gradients are for atoms at rest. Vzz is the tensor's principal value of largest size. A site's number counts its element's sites in the structure's order.", "Spin–orbit coupling is left out, which can move the gradients at and beside U and Pt. In our tests it moved some heavy elements' by next to nothing, and Bi's in Bi₂Se₃ by over half.", "The gradients are those of the magnetic state, whose order, uneven filling of the orbitals or slight distortion can give a site a gradient or an asymmetry that the structure's symmetry forbids. Where it makes a site's atoms differ, the largest is given.", "The remaining notes are on the crystal's structure and ground state.", "A partly filled 5f shell has several states in r²SCAN, and a calculation can end in one that is up to 0.1 eV per atom above the lowest, with another gap and another ranking of the magnetic orders. In our tests, r²SCAN's volumes for metals with moments on uranium ran from 4% too small to 7% too large.", "DFT can miss strong correlation in the 5f bands of uranium, so the real states at the Fermi level may be quite different.", "r²SCAN can give a metal moments that are too large, or that the real one lacks, and can choose the wrong order."], "caution": "Some of these results are doubtful; see the notes after them.", "structure": {"cell": {"a": 13.442, "c": 5.692}, "sites": [["U", "18f", 0.0439, 0.2115, 0.2399], ["Pt", "3a", 0, 0, 0], ["Pt", "3b", 0, 0, 0.5], ["Pt", "18f", 0.0542, 0.2735, 0.7225]], "relaxed_in": "r²SCAN", "starting_structure": "a calculated one from the Open Quantum Materials Database"}, "values": {"sites": {"U": {"Vzz_1e21_V_per_m2": null}, "Pt1": {"Vzz_1e21_V_per_m2": -30.7, "asymmetry": 0.0, "Vzz_axis": "along c (towards a neighbouring Pt)"}, "Pt2": {"Vzz_1e21_V_per_m2": -31.0, "asymmetry": 0.0, "Vzz_axis": "along c (towards a neighbouring Pt)"}, "Pt3": {"Vzz_1e21_V_per_m2": 18.2, "asymmetry": 0.9, "Vzz_axis": "at 34° to its shortest bond (to U)"}}}, "ground_state": {"method": "r²SCAN", "program": "dft", "energy_above_hull_meV_per_atom": 18, "magnetic_order": "ferromagnetic"}, "notes_on_the_results": {"notes": ["In 10²¹ V/m², Vzz comes out as −15.1 (asymmetry 0.97) at U. That isn't given as a value, since the f shell may be partly filled, and this calculation can't be relied on for which of its orbitals are filled.", "By Löwdin's projections in the DFT code, Pt1's d orbitals hold 8.84 electrons, and dxy + dx²−y² − (dxz + dyz)/2 − dz² is +0.04, with z along the axis of Vzz; Pt2's d orbitals hold 8.90 electrons, and dxy + dx²−y² − (dxz + dyz)/2 − dz² is +0.05, with z along the axis of Vzz; Pt3's d orbitals hold 8.85 electrons, and dxy + dx²−y² − (dxz + dyz)/2 − dz² is +0.03, with z along the axis of Vzz. These counts move charge from anions to cations, so they compare only between sites with like neighbours, and to about 0.03 electron. A positive imbalance makes Vzz more positive, but uneven p orbitals, which aren't counted, often outweigh it.", "The gradient at Pt1, Pt2 and Pt3 is what is left of large parts that cancel.", "We haven't compared a gradient at Pt1, Pt2 and Pt3 with measurement, so the known error doesn't cover it.", "Where the asymmetry is near 1, Vzz's sign and axis say little.", "The remaining notes are on the crystal's structure and ground state.", "The ground state's moments on uranium are the spins alone, without the orbital moments that spin–orbit coupling brings. The real moments on uranium, and their order, may be quite different, and in many such metals they vanish."]}, "run_times": {"this_property": ["r²SCAN single point with electric field gradients (14 atoms, 864 k-points, spin-polarised): 6.4 min on 16 vCPUs (Intel Xeon).", "r²SCAN single point with electric field gradients on a coarser k-mesh as a check (14 atoms, 320 k-points, spin-polarised): 2.6 min on 16 vCPUs (Intel Xeon).", "r²SCAN single point (14 atoms, 320 k-points, spin-polarised): 3.2 min on 16 vCPUs (AMD EPYC).", "Together these used 3.2 vCPU-hours."]}}